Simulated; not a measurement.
{"formula": "VRu", "space_group": "Pmma", "property": "magnetic ground state among collinear orders", "method": {"name": "r²SCAN", "program": "dft", "known_error": "On metals of V to Ni other than oxides and halides in our tests, it told rightly whether a magnet has a net moment or is an antiferromagnet in 82 of 96, made strong magnets' net moments 14% too large on average, and gave moments to 13 of 22 that have no magnetic order. Its competing phases and elements may have used any of our builds. Put on one zero, their energies agreed within 0.13 meV per atom in nine of ten, but about one magnetic run in fifty ended in another state."}, "notes": ["The moments are spins alone, and a site's is that within a sphere whose radius is about 0.4 of its atom's shortest bond.", "A label such as V2 counts that element's sites, in the structure's order.", "Plain r²SCAN's moments in the antiferromagnetic metals that we tested were about right where the measured ones are large, but 1 to 2 μB too high where those are about 2 μB or less. Plain r²SCAN also gives moments, small or large, to many metals that have no magnetic order."], "caution": "Some of these results are doubtful; see the notes after them.", "values": {"magnetic_order": "antiferromagnetic", "kind_of_order_is_decided_in_this_method": true, "net_moment_μB_per_formula_unit": 0.0, "site_moments_μB": {"V2": [0.63, -0.63], "Ru2": [0.07, -0.07]}, "list_of_orders": [{"order": "the ground state's order (spins opposed in none of the V2–V2 pairs at 2.91 Å, all at 3.33 Å and none at 4.51 Å)", "energy_meV_per_magnetic_atom": -11.6}, {"order": "parallel spins", "energy_meV_per_magnetic_atom": 0}, {"order": "spins opposed in all of the V2–V2 pairs at 2.91 Å, none at 3.33 Å and none at 4.51 Å", "energy_meV_per_magnetic_atom": 2.1}, {"order": "spins opposed in none of the V2–V2 pairs at 2.91 Å, none at 3.33 Å and all at 4.51 Å", "energy_meV_per_magnetic_atom": 2.2}]}, "structure": {"cell": {"a": 12.892, "b": 2.906, "c": 4.302}, "sites": [["V", "2e", 0.25, 0, 0.1809], ["V", "4i", 0.0745, 0, 0.6852], ["Ru", "2f", 0.25, 0.5, 0.6779], ["Ru", "4j", 0.0933, 0.5, 0.1823]], "relaxed_in": "r²SCAN", "starting_structure": "a calculated one from the Open Quantum Materials Database"}, "ground_state": {"method": "r²SCAN", "program": "dft", "energy_above_hull_meV_per_atom": 6}, "notes_on_the_results": {"notes": ["By their coarse meshes of k-points, the list's energies can be several meV off.", "Spins are parallel out to 2.91 Å, and opposed in all of the V2–V2 pairs at 3.32 Å and in none at 3.83 Å. The spins form (001) layers 1.6 to 2.7 Å apart, two up and two down.", "This is the lowest state found from 14 collinear starts. The list's distances and energies, per magnetic atom, are from rougher runs with fewer k-points, on the structure relaxed from parallel spins. With the two compared states relaxed and with the full k-points, this state lies 13.1 meV per magnetic atom below parallel spins. The list leaves out further states, from +7.4 up. The atoms that count as magnetic here are 2/3 of the V."]}}